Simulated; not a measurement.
{"formula": "BaSi2O5", "space_group": "Pnma", "property": "Seebeck coefficient against doping and temperature", "of": {"carriers": "electrons"}, "method": {"name": "Boltzmann equation at a constant relaxation time, on HSE06's bands with spin–orbit coupling, as our own script fitted them to its levels and r²SCAN's", "program": "The DFT code and BoltzTraP2 26.3.1", "known_error": "In our only tests with gaps over 1 eV in r²SCAN, on three oxides and TiCoSb, whose gaps reach 2.2 eV, it fell short of all 14 measured coefficients, typically by a third. Our checks add no k-points between the lines that a note describes, so a value can occasionally be off by several times what they show, above all where many bands cross near an edge, as in a supercell."}, "notes": ["Each mass is that of one parabolic band with as many electrons and the same conductivity or Seebeck coefficient.", "The values without an axis are for grains of all orientations side by side.", "While one sign of carrier conducts, the coefficient depends on how the relaxation time changes with energy, and not on its length. The second set of values has scattering in proportion to the density of states, which in doped crystals missed measurements by more, nearly always falling short, and sometimes had the wrong sign.", "The highest power factor is sought among the dopings of 10¹⁷ to 10²¹ per cm³ that give the coefficient the carriers' own sign, and leave the Fermi level within 0.5 eV of the gap.", "Doping only moves the Fermi level in the static crystal's bands, which is crude at 10²¹ per cm³. Phonon drag and polarons are left out, and whether the crystal can be so doped or so heated isn't calculated.", "The remaining notes are on the crystal's structure and ground state.", "The gap in r²SCAN is typically 20 to 30% too narrow, by our tests."], "caution": "Some of these results are doubtful; see the notes after them.", "structure": {"cell": {"a": 13.56, "b": 7.699, "c": 4.632}, "sites": [["Ba", "4c", 0.0437, 0.25, 0.2155], ["Si", "8d", 0.1834, 0.5481, 0.6378], ["O", "4c", 0.3383, 0.25, 0.0446], ["O", "8d", 0.0865, 0.0374, 0.7618], ["O", "8d", 0.219, 0.0541, 0.3458]], "relaxed_in": "r²SCAN", "starting_structure": "a measured one from the Crystallography Open Database"}, "values": {"net_doping_per_cm3": [1e+18, 1e+19, 1e+20, 1e+21], "seebeck_coefficient_microvolt_per_K": {"300 K": [-397, -207, -65, null], "600 K": [-488, -292, -120, null], "900 K": [-541, -344, -161, null]}, "seebeck_coefficient_with_scattering_by_density_of_states_microvolt_per_K": {"300 K": [-352, -167, -41, null], "600 K": [-441, -247, -84, null], "900 K": [-492, -296, -118, null]}, "seebeck_coefficient_by_axis_microvolt_per_K": {"a": {"300 K": [-397, -207, -63, null], "600 K": [-488, -293, -121, null], "900 K": [-543, -346, -164, null]}, "b": {"300 K": [-397, -207, -66, null], "600 K": [-487, -292, -118, null], "900 K": [-539, -342, -158, null]}, "c": {"300 K": [-397, -207, -65, null], "600 K": [-487, -292, -120, null], "900 K": [-541, -344, -162, null]}}, "conductivity_over_relaxation_time_1e18_per_ohm_m_s": {"300 K": [0.059, 0.58, 5.7, null], "600 K": [0.057, 0.57, 5.6, null], "900 K": [0.056, 0.56, 5.5, null]}, "conductivity_over_relaxation_time_by_axis_1e18_per_ohm_m_s": {"a": {"300 K": [0.06, 0.59, 5.7, null], "600 K": [0.058, 0.58, 5.7, null], "900 K": [0.057, 0.57, 5.6, null]}, "b": {"300 K": [0.057, 0.57, 5.5, null], "600 K": [0.056, 0.56, 5.4, null], "900 K": [0.055, 0.54, 5.3, null]}, "c": {"300 K": [0.059, 0.59, 5.7, null], "600 K": [0.058, 0.58, 5.6, null], "900 K": [0.056, 0.56, 5.5, null]}}, "fermi_level_above_the_conduction_band_bottom_eV": {"300 K": [-0.05, 0.02, 0.16, null], "600 K": [-0.16, -0.04, 0.14, null], "900 K": [-0.29, -0.11, 0.12, null]}, "conductivity_mass_in_electron_masses": {"300 K": [0.48, 0.48, 0.5, null], "600 K": [0.49, 0.49, 0.51, null], "900 K": [0.5, 0.5, 0.52, null]}, "seebeck_mass_in_electron_masses": {"300 K": [0.47, 0.47, 0.48, null], "600 K": [0.48, 0.48, 0.48, null], "900 K": [0.48, 0.48, 0.49, null]}, "highest_power_factor_over_relaxation_time_1e10_W_per_m_K2_s": {"300 K": 2.9, "600 K": 8.0, "900 K": 14}, "doping_at_that_power_factor_per_cm3": {"300 K": 3e+19, "600 K": 8e+19, "900 K": 1e+20}, "seebeck_coefficient_at_that_power_factor_microvolt_per_K": {"300 K": -130, "600 K": -132, "900 K": -135}, "gap_of_these_bands_eV": 6.6}, "ground_state": {"method": "r²SCAN", "program": "dft", "energy_above_hull_meV_per_atom": 0, "magnetic_order": "none"}, "notes_on_the_results": {"notes": ["The bands are r²SCAN's, corrected by a fit to HSE06's own levels at 35 k-points. Near the edges the fit misses a point that is left out of it by about 2 meV, on average.", "The bands have a gap of 6.60 eV, against a gap of 5.50 eV in r²SCAN with spin–orbit coupling.", "The sums count the calculated bands' states within 1.2 eV of the band edges, with BoltzTraP2's limit on the Fermi function's argument (fd._FD_XMAX) set to 60. For the second set, our script finds the mean squared velocity at each energy in bins of 0.005 meV, on up to eight randomly shifted k-meshes.", "BoltzTraP2 interpolated the bands from 224 k-points that symmetry leaves distinct, and misses further points near the edges by about 1 meV. The crystal's lattice planes lie up to 13.6 Å apart, so each k-point near a band edge was put on a line of 12 across the zone, at right angles to those planes. As a check, the sums were repeated with lines of half as many, and with a Fourier series that is smoother from one line to the next, each time with other random shifts. That changes the given tables of Seebeck coefficients and conductivities by 3% or less, with a coefficient's size taken as at least 86 μV/K and at most 500.", "A null Seebeck coefficient at one doping is where the Fermi level would lie over 0.5 eV beyond the gap, which wasn't calculated."]}, "run_times": {"this_property": ["r²SCAN+SOC single point with band energies, 7 runs (32 atoms, 24 k-points): from 21 s (bands at 5 k-points) to 4.9 min (bands at 78 k-points) on 16 vCPUs, summing to 11 min.", "Gaussian-process model of a hybrid's correction to the bands, 3 runs: 1 to 2 s each on 4 vCPUs (AMD EPYC), summing to 4 s.", "HSE06+SOC single point with band energies, 3 runs (32 atoms, 8 k-points, light settings): from 2.3 min (bands at 9 k-points) to 2.9 min (bands at 12 k-points) on 32 vCPUs (AMD EPYC), summing to 7.8 min.", "BoltzTraP2, band interpolation and Boltzmann transport, 3 runs (32 atoms, 20 bands): from 19 s (155 irreducible k-points) to 22 s (224 irreducible k-points) on 4 vCPUs (AMD EPYC), summing to 61 s.", "Together these used 7.3 vCPU-hours."]}}